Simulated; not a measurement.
{"material": "Pm-3m CsPbCl₃(110) on Pnma GeSe(001)", "family": "junctions of semiconductors and insulators", "design": {"substrate": "GeSe", "film": "CsPbCl3", "fit": 1}, "method": "One abrupt interface between two stoichiometric slabs in vacuum, at 0 K, with the film strained to the substrate. Indices are on the axes of each space group's standard setting. Each crystal was relaxed beforehand in r²SCAN+rVV10 in VASP. The learned potential PET-MAD ranked its faces and endings, and with D3 chose the arrangement, and but for magnetic metals and some other magnets set the film's thinning and inner displacements and each slab's far face, which DFT holds as they are. r²SCAN+rVV10 in our DFT code (PAW, 480 eV, dipole correction) relaxed up to 6 Å on each side of the interface, and the same atoms of each slab alone, for up to three pairs of endings. The values are those of the pair with the highest work of separation less the cost of its two cuts, which is the potential's less what the bare slabs gain in DFT. Band edges are those of the unstrained bulk crystals in HSE06, plus any spin–orbit shift, lined up by the atoms' potentials in each slab's middle, and followed to the interface along any field there. The spin–orbit shifts of CsPbCl₃ are HSE06's own, on that build. They're how far the whole zone's edges move, against the mean potential, when the coupling is turned on. The spin–orbit shifts of GeSe are from r²SCAN in VASP.", "check_against_measurements": {"summary": "The valence offsets were compared with published measurements on 103 pairs, whatever face was measured, and the conduction offsets on 40, many of them derived from measured gaps. They were 0.91 and 0.93 eV off (root mean square). Half of the valence offsets were within 0.38 eV, but 19 missed by over 1 eV, and the worst by 3.9 eV. Sorted afterwards, those with a face that is said to be made neutral by a partly filled plane, or with a warning of a field, did no better than predicting no change, and those with a gap of over 6 eV were about 1.2 eV off. The work and the dipole are unchecked. About a fifth of the library was added after this comparison: most of its magnets, ordered alloys and semimetals, every crystal of over 24 atoms, and those with Pr, Nd or a noble gas.", "properties": {"valence offset": {"bar": "missed, with a mean error in a change of 0.92 eV, against a bar of 0.35 and 1.76 for predicting no change", "least_change_taken_as_resolved": "0.95 eV"}, "conduction offset": {"bar": "missed, with a mean error in a change of 0.70 eV, against a bar of 0.35 and 1.42 for predicting no change", "least_change_taken_as_resolved": "0.95 eV"}}}, "warnings": ["Nothing tests how far the two crystals would react in time, or whether this interface could be grown. Other faces, endings or oxygen contents can give very different values."], "caution": "Some of these results are doubtful; see the notes after them.", "substrate": {"formula": "GeSe", "space_group": "Pnma", "lattice_lengths_A": [10.904, 3.785, 4.571], "face": "(001)", "cells_in_the_ending": 1, "outer_planes_before_relaxing": "Ge, Se₂ at 1.8 Å, Ge at 2.3 Å", "on_the_relaxed_bare_face": "each element's outermost atom lies at a depth of 0.0 Å for Ge and 1.3 Å for Se", "hse06_gap_eV": 1.33, "r2scan_rvv10_gap_without_spin_orbit_coupling_eV": 1.04, "spin_orbit_coupling_included": true, "bare_ionisation_energy_eV": 4.86, "bare_electron_affinity_eV": 3.53}, "film": {"formula": "CsPbCl3", "space_group": "Pm-3m", "lattice_lengths_A": [5.625, 5.625, 5.625], "face": "(110)", "cells_in_the_ending": 1, "outer_planes_before_relaxing": "Cl, CsPbCl at 2.0 Å (the cut goes through a plane of Cl₂, and leaves it partly filled, with Cl)", "on_the_relaxed_bare_face": "each element's outermost atom lies at a depth of 0.0 Å for Cl, 1.1 Å for Pb and 1.8 Å for Cs", "note": "The lattice lengths are the unstrained crystal's, and the bare levels the strained film's.", "hse06_gap_eV": 1.34, "r2scan_rvv10_gap_without_spin_orbit_coupling_eV": 2.31, "spin_orbit_coupling_included": true, "bare_ionisation_energy_eV": 5.45, "bare_electron_affinity_eV": 4.11}, "fit": "2 cells of CsPbCl₃(110) on 2 of GeSe(001), with [1-10] along [010], in 82.6 Å² and 130 atoms; the film is strained by −3.1% and −4.8% in the plane and +4.5% along its normal", "values": {"valence_offset_eV": -0.71, "conduction_offset_eV": -0.7, "work_of_separation_J_per_m2": 0.2, "shortest_distance_across_A": 3.2, "interface_dipole_eV": -0.12, "alignment": "staggered (type II), with the lower conduction edge in CsPbCl₃ and the higher valence edge in GeSe"}, "standard_errors": {}, "definitions": {"valence_offset_eV": "The film's valence edge less the substrate's.", "conduction_offset_eV": "The film's conduction edge less the substrate's.", "work_of_separation_J_per_m2": "The energy to part the interface into two relaxed slabs, with the film still strained.", "shortest_distance_across_A": "The shortest distance between an atom of the substrate and one of the film.", "interface_dipole_eV": "How far joining raises the film's levels against the substrate's, from where a common vacuum level puts them."}, "search": ["the learned potential PET-MAD, with D3's dispersion, relaxed 32 placings, and has a work of separation of 0.19 J/m² for this one", "GeSe ends, before relaxing and in one cell of its face, in Ge, Se₂ at 1.8 Å, Ge at 2.3 Å", "CsPbCl₃ ends, before relaxing and in one cell of its face, in Cl, CsPbCl at 2.0 Å (the cut goes through a plane of Cl₂, and leaves it partly filled, with Cl)"], "other_endings": [], "bonding": "shortest distance across 3.20 Å (Cl–Ge, the film's atom first); contacts within 1.17 times their covalent radii and 0.7 Å of both atoms' shortest: Cs–Ge 1.2 per nm² at 3.86 Å", "structure": {"cell_A": [[7.571, 0.0, 0.0], [0.0, 10.904, 0.0], [0.0, 0.0, 57.6]], "symbols": "Ge Se Se Ge Ge Se Se Ge Ge Se Se Ge Ge Se Se Ge Ge Se Se Ge Ge Se Se Ge Ge Se Se Ge Ge Se Se Ge Ge Se Se Ge Ge Se Se Ge Ge Se Se Ge Ge Se Se Ge Ge Se Se Ge Ge Se Se Ge Ge Se Se Ge Ge Se Se Ge Ge Se Se Ge Ge Se Se Ge Ge Se Se Ge Ge Se Se Ge Cl Cs Pb Cl Cl Cl Cs Pb Cl Cl Cl Cs Pb Cl Cl Cl Cs Pb Cl Cl Cl Cs Pb Cl Cl Cl Cs Pb Cl Cl Cl Cs Pb Cl Cl Cl Cs Pb Cl Cl Cl Cs Pb Cl Cl Cl Cs Pb Cl Cl", "substrate_atoms": 80, "positions_from_the_learned_potential_A": [[2.84, 0.51, 6.83], [0.95, 1.53, 8.19], [2.84, 9.2, 8.11], [0.94, 4.1, 8.66], [0.94, 9.58, 9.79], [2.84, 3.81, 10.33], [0.95, 7.09, 10.41], [2.84, 1.29, 10.98], [2.84, 6.82, 12.1], [0.95, 1.61, 12.67], [2.84, 9.29, 12.77], [0.95, 4.11, 13.25], [0.95, 9.56, 14.47], [2.84, 3.84, 14.95], [0.95, 7.06, 15.06], [2.84, 1.34, 15.54], [2.84, 6.8, 16.76], [0.95, 1.61, 17.24], [2.84, 9.29, 17.34], [0.95, 4.11, 17.82], [0.95, 9.56, 19.04], [2.84, 3.84, 19.52], [0.95, 7.06, 19.63], [2.84, 1.34, 20.11], [2.84, 6.8, 21.33], [0.95, 1.61, 21.81], [2.84, 9.29, 21.91], [0.95, 4.11, 22.39], [0.95, 9.56, 23.61], [2.84, 3.84, 24.09], [0.95, 7.06, 24.18], [2.84, 1.36, 24.77], [2.84, 6.74, 25.85], [0.94, 1.62, 26.47], [2.84, 9.26, 26.51], [0.93, 4.12, 27.04], [0.94, 9.55, 28.16], [2.81, 3.76, 28.73], [0.93, 7.01, 28.54], [2.78, 6.0, 29.92], [6.62, 0.51, 6.83], [4.73, 1.53, 8.19], [6.62, 9.2, 8.11], [4.73, 4.1, 8.66], [4.73, 9.58, 9.79], [6.62, 3.81, 10.33], [4.73, 7.09, 10.41], [6.62, 1.29, 10.98], [6.63, 6.82, 12.1], [4.73, 1.61, 12.67], [6.62, 9.29, 12.77], [4.73, 4.11, 13.25], [4.73, 9.56, 14.47], [6.62, 3.84, 14.95], [4.73, 7.06, 15.06], [6.62, 1.34, 15.54], [6.62, 6.8, 16.76], [4.73, 1.61, 17.24], [6.62, 9.29, 17.34], [4.73, 4.11, 17.82], [4.73, 9.56, 19.04], [6.62, 3.84, 19.52], [4.73, 7.06, 19.63], [6.62, 1.34, 20.11], [6.62, 6.8, 21.33], [4.73, 1.61, 21.81], [6.62, 9.29, 21.91], [4.73, 4.11, 22.39], [4.73, 9.56, 23.61], [6.62, 3.84, 24.09], [4.73, 7.07, 24.17], [6.62, 1.36, 24.76], [6.63, 6.74, 25.85], [4.74, 1.64, 26.48], [6.62, 9.26, 26.51], [4.75, 4.13, 27.08], [4.73, 9.57, 28.19], [6.64, 3.76, 28.78], [4.74, 6.98, 28.68], [6.66, 5.99, 29.99], [4.58, 9.72, 50.77], [5.73, 7.0, 48.95], [2.16, 9.72, 49.64], [1.99, 7.0, 49.04], [7.54, 9.72, 47.47], [3.51, 9.72, 47.29], [1.87, 7.0, 45.37], [5.66, 9.72, 45.37], [5.66, 7.0, 45.37], [3.76, 9.72, 43.29], [7.55, 9.72, 43.29], [5.66, 7.0, 41.21], [1.87, 9.72, 41.21], [1.87, 7.0, 41.21], [7.55, 9.72, 39.13], [3.76, 9.72, 39.13], [1.87, 7.0, 37.05], [5.66, 9.72, 37.05], [5.66, 7.0, 37.05], [3.52, 9.85, 35.11], [7.57, 9.75, 34.97], [5.76, 7.02, 33.56], [2.13, 9.71, 32.77], [2.05, 7.02, 33.6], [4.56, 9.64, 31.65], [4.58, 4.27, 50.77], [5.73, 1.54, 48.95], [2.16, 4.27, 49.64], [1.99, 1.54, 49.04], [7.54, 4.27, 47.47], [3.51, 4.27, 47.29], [1.87, 1.55, 45.37], [5.66, 4.27, 45.37], [5.66, 1.55, 45.37], [3.76, 4.27, 43.29], [7.55, 4.27, 43.29], [5.66, 1.55, 41.21], [1.87, 4.27, 41.21], [1.87, 1.55, 41.21], [7.55, 4.27, 39.13], [3.76, 4.27, 39.13], [1.87, 1.55, 37.05], [5.66, 4.27, 37.05], [5.66, 1.55, 37.05], [3.46, 4.2, 35.21], [7.53, 4.23, 34.91], [5.79, 1.47, 33.42], [2.16, 4.33, 32.79], [1.95, 1.56, 33.16], [4.72, 4.23, 31.87]], "relaxed_positions_A": [[2.84, 0.51, 6.83], [0.95, 1.53, 8.19], [2.84, 9.2, 8.11], [0.94, 4.1, 8.66], [0.94, 9.58, 9.79], [2.84, 3.81, 10.33], [0.95, 7.09, 10.41], [2.84, 1.29, 10.98], [2.84, 6.82, 12.1], [0.95, 1.61, 12.67], [2.84, 9.29, 12.77], [0.95, 4.11, 13.25], [0.95, 9.56, 14.47], [2.84, 3.84, 14.95], [0.95, 7.06, 15.06], [2.84, 1.34, 15.54], [2.84, 6.8, 16.76], [0.95, 1.61, 17.24], [2.84, 9.29, 17.34], [0.95, 4.11, 17.82], [0.95, 9.56, 19.04], [2.84, 3.84, 19.52], [0.95, 7.06, 19.63], [2.84, 1.34, 20.11], [2.84, 6.8, 21.33], [0.95, 1.61, 21.81], [2.84, 9.29, 21.91], [0.95, 4.11, 22.39], [0.95, 9.56, 23.61], [2.84, 3.84, 24.09], [0.95, 7.06, 24.19], [2.84, 1.36, 24.78], [2.84, 6.74, 25.87], [0.94, 1.63, 26.48], [2.85, 9.28, 26.49], [0.94, 4.13, 27.03], [0.95, 9.55, 28.16], [2.81, 3.76, 28.74], [0.94, 6.99, 28.47], [2.78, 6.02, 29.94], [6.62, 0.51, 6.83], [4.73, 1.53, 8.19], [6.62, 9.2, 8.11], [4.73, 4.1, 8.66], [4.73, 9.58, 9.79], [6.62, 3.81, 10.33], [4.73, 7.09, 10.41], [6.62, 1.29, 10.98], [6.63, 6.82, 12.1], [4.73, 1.61, 12.67], [6.62, 9.29, 12.77], [4.73, 4.11, 13.25], [4.73, 9.56, 14.47], [6.62, 3.84, 14.95], [4.73, 7.06, 15.06], [6.62, 1.34, 15.54], [6.62, 6.8, 16.76], [4.73, 1.61, 17.24], [6.62, 9.29, 17.34], [4.73, 4.11, 17.82], [4.73, 9.56, 19.04], [6.62, 3.84, 19.52], [4.73, 7.06, 19.63], [6.62, 1.34, 20.11], [6.62, 6.8, 21.33], [4.73, 1.61, 21.81], [6.62, 9.29, 21.91], [4.73, 4.11, 22.39], [4.73, 9.56, 23.61], [6.62, 3.84, 24.09], [4.73, 7.07, 24.17], [6.62, 1.36, 24.77], [6.62, 6.74, 25.87], [4.73, 1.64, 26.49], [6.62, 9.29, 26.48], [4.74, 4.14, 27.08], [4.74, 9.57, 28.2], [6.65, 3.76, 28.78], [4.74, 6.96, 28.66], [6.69, 5.99, 29.98], [4.58, 9.72, 50.74], [5.74, 7.0, 48.92], [2.17, 9.72, 49.62], [2.0, 7.0, 49.02], [7.54, 9.72, 47.45], [3.51, 9.72, 47.26], [1.88, 7.0, 45.35], [5.66, 9.72, 45.35], [5.66, 7.0, 45.35], [3.77, 9.72, 43.27], [7.55, 9.72, 43.27], [5.66, 7.0, 41.19], [1.88, 9.72, 41.19], [1.88, 7.0, 41.19], [7.55, 9.72, 39.11], [3.77, 9.72, 39.11], [1.88, 7.0, 37.03], [5.66, 9.72, 37.03], [5.66, 7.0, 37.03], [3.53, 9.85, 35.09], [7.58, 9.75, 34.95], [5.73, 7.03, 33.57], [2.12, 9.7, 32.77], [2.05, 7.01, 33.57], [4.55, 9.62, 31.63], [4.58, 4.27, 50.74], [5.74, 1.54, 48.92], [2.17, 4.27, 49.62], [2.0, 1.54, 49.02], [7.54, 4.27, 47.45], [3.51, 4.27, 47.26], [1.88, 1.55, 45.35], [5.66, 4.27, 45.35], [5.66, 1.55, 45.35], [3.77, 4.27, 43.27], [7.55, 4.27, 43.27], [5.66, 1.55, 41.19], [1.88, 4.27, 41.19], [1.88, 1.55, 41.19], [7.55, 4.27, 39.11], [3.77, 4.27, 39.11], [1.88, 1.55, 37.03], [5.66, 4.27, 37.03], [5.66, 1.55, 37.03], [3.47, 4.19, 35.18], [7.53, 4.24, 34.88], [5.74, 1.48, 33.42], [2.13, 4.33, 32.79], [1.96, 1.55, 33.14], [4.7, 4.28, 31.82]], "largest_force_eV_per_A": 0.07}, "notes_on_the_results": {"warnings": ["In the slab of CsPbCl₃, the elements' potentials have shifted from the bulk's by amounts that differ by 0.27 eV, and their mean places its edges.", "CsPbCl₃'s bare levels, and so the dipole, are those of its partly filled plane, and may be far from a real surface's. So may the line-up, where the crystals hardly bond.", "The joined cell has rearranged, moving an atom of Cl in CsPbCl₃ by 1.4 Å, and another search could end elsewhere.", "The calculated cell of GeSe differs in shape from its measured one by over 5%, so the fit and the strains may not be the real crystal's.", "The comparison with measurements had no search of the whole zone, and took every spin–orbit shift from r²SCAN, so it doesn't test how the edges of CsPbCl₃ are found here."]}, "run_times": ["structure search with the learned potential PET-MAD and D3 (130 atoms): 269 s on 16 vCPUs (AMD EPYC).", "r²SCAN+rVV10 potentials and edges of a bulk crystal in our DFT code, 2 runs (5 to 8 atoms): 5 to 7 s each on 16 vCPUs (AMD EPYC).", "HSE06 band edges of a bulk crystal in our DFT code, 2 runs (5 to 8 atoms): 9 to 10 s each on 16 vCPUs (AMD EPYC).", "r²SCAN+rVV10 relaxation of a slab in our DFT code, 3 runs (50 to 130 atoms): 29 to 145 s each on 16 vCPUs (AMD EPYC).", "r²SCAN+rVV10 single point of a slab in our DFT code, 3 runs (50 to 130 atoms): 34 to 201 s each on 16 vCPUs (AMD EPYC, Intel Xeon).", "HSE06 band edges of GeSe, at listed points and over the zone, in our DFT code (8 atoms): 22 s on 16 vCPUs (Intel Xeon).", "HSE06 band edges of CsPbCl₃, at listed points and over the zone, in our DFT code (5 atoms): 10 s on 16 vCPUs (AMD EPYC).", "HSE06 band edges of CsPbCl₃ over the zone, without and with spin–orbit coupling, each started from r²SCAN, in our DFT code (5 atoms): 109 s on 16 vCPUs (Intel Xeon)."]}